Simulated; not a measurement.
{"formula": "LaYAgIn", "space_group": "F-43m", "property": "optical response and colour of a metal", "method": {"name": "r²SCAN", "program": "dft", "known_error": "In our tests on 21 metals, its reflectance near 633 nm missed the measured one by 4 percentage points in the median, but by 19 to 28 in copper, TiN and AuAl₂, and in an earlier test by 38 in VN."}, "notes": ["The spectrum is that of independent particles, without local fields or spin–orbit coupling. The free electrons' damping isn't calculated, but taken as 0.1 eV. The transitions between bands are smeared by 0.1 eV, and their lifetimes, which would smooth peaks and dips, are left out.", "A reflectance is a flat surface's at normal incidence, and the colour is that of its mirror reflection in daylight. They and ε are means over polarisations. The film is free-standing and has that mean ε, and the sunlight is AM1.5G. The sphere is far smaller than the wavelength, and a value for a range is a mean over photon energy. The dip is the lowest clear local minimum from 390 to 750 nm, and its place is only rough.", "r²SCAN puts the filled d bands of Ag too high, so any transitions from them begin too low, in a true metal by some tenths of an eV. r²SCAN misplaces the f levels of La, so the transitions from or to them are unreliable.", "The lowest plasmon is taken as the first energy at which ε₁ rises through zero with an ε₂ under 2, or under 5 if that zero is sharp. The strongest peak of energy loss can lie far higher. Over 8 eV ε₁ often grazes zero, so the plasmon can be many eV wide, and another zero could have counted. Its energy hasn't been tested against measurement."], "values": {"unscreened_plasma_energy_of_free_electrons_eV": 2.22, "lowest_plasmon_eV": 11.41, "interband_onset_eV": null, "reflectance_percent": {"450 nm": 54, "550 nm": 49, "633 nm": 49, "650 nm": 49}, "permittivity_at_633_nm": {"ε1": 1.0, "ε2": 16}, "dip_in_reflectance": {"wavelength_nm": 520, "reflectance_percent": 49}, "interband_ε2": {"0.5 eV": 28, "0.75 eV": 69, "1 eV": 29, "1.25 eV": 26, "1.5 eV": 23, "2 eV": 16, "3 eV": 9.8, "5 eV": 4.7}, "colour_CIELAB": {"L*": 76, "a*": 2, "b*": -4, "C*": 4}, "sunlight_absorbed_by_an_opaque_piece_percent": 45, "daylight_through_a_10_nm_film_percent": 28, "absorption_of_a_small_sphere_in_water_um2_per_um3": {"400 to 700 nm": 19, "700 to 1350 nm": 6.1}, "mean_interband_ε2_from_800_to_2500_nm": 35}, "structure": {"cell": {"a": 7.629}, "sites": [["La", "4a", 0, 0, 0], ["Y", "4b", 0.5, 0.5, 0.5], ["Ag", "4c", 0.25, 0.25, 0.25], ["In", "4d", 0.75, 0.75, 0.75]], "relaxed_in": "r²SCAN", "starting_structure": "a calculated one from the Alexandria database"}, "ground_state": {"method": "r²SCAN", "program": "dft", "energy_above_hull_meV_per_atom": 34, "magnetic_order": "none"}, "notes_on_the_results": {"notes": ["The mean ε₁ first rises through zero at 0.38 eV, but with an ε₂ of 43 that is too damped to count as a plasmon. The lowest zero that is sharp, or has little loss, is the plasmon at 11.41 eV.", "Up to 8 eV, the mean ε₂ of the transitions between bands has local peaks of 69 at 0.8 eV, 9.2 at 4.6 eV and 7.0 at 5.7 eV. It is already over 1 at 0.3 eV, the lowest energy that is looked at, so no onset is given. A clear window, in which it stays under 1 just above the plasmon, is looked for only where the plasmon lies under 5 eV.", "Between 0.5 and 5 eV, a small sphere of it in water absorbs with its most prominent peak at 4.92 eV, where its cross-section for each volume is 92 μm² per μm³ and ε is −1.6 + 5.0i. The sphere's plasmon needs ε₁ near −3.5 and a small ε₂."]}, "run_times": {"this_property": ["r²SCAN single point with independent-particle optics (4 atoms, 8×8×8 k-mesh, 75 bands, k·p interpolation between the k-points): 30 s on 4 vCPUs (AMD EPYC)."]}}